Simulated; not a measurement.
{"formula": "Hf2S3", "space_group": "Cc", "property": "surface energy and work function", "of": {"face": "(3 0 -1)", "terminations": ["Hf2S3, with Hf2S3 at 1.79 Å beneath it as cut", "Hf2S3, with Hf2S3 at 1.79 Å beneath it as cut"]}, "method": {"name": "r²SCAN on a slab", "program": "dft", "known_error": "In our r²SCAN tests, work functions were 0.2 eV too low on average and up to 0.7 (37 faces of 16 crystals), and five elements' mean surface energies within 21% of measurement; compounds' are untested."}, "notes": ["The surface stress is rough: in our test on one face of a metal, it went from 0.8 to 1.9 N/m with the mesh and the thickness.", "The cut breaks 14.3 Hf–S (2.46 to 2.68 Å) bonds per nm², for the two new faces together.", "The slab's two sides end in the same planes, but their atoms may lie differently, so its energy and stress are their means, and any pair of numbers has one for each.", "The slab is bare and stoichiometric. A learned potential (PET-OMat) chose its cut and starting positions, from which r²SCAN relaxed it, with its middle held. A reconstruction may have been missed, and no other thickness was tried.", "The values leave out spin–orbit coupling."], "caution": "Some of these results are doubtful; see the notes after them.", "structure": {"cell": {"a": 10.721, "b": 6.182, "c": 12.546, "beta": 106.37}, "sites": [["Hf", "4a", 0, 0.0844, 0], ["Hf", "4a", 0.0916, 0.0839, 0.2708], ["Hf", "4a", 0.1708, 0.4206, 0.5049], ["Hf", "4a", 0.3439, 0.0884, 0.0058], ["S", "4a", 0.0484, 0.4125, 0.1335], ["S", "4a", 0.132, 0.2579, 0.8782], ["S", "4a", 0.2104, 0.0806, 0.6277], ["S", "4a", 0.2984, 0.2501, 0.3782], ["S", "4a", 0.3824, 0.4185, 0.1339], ["S", "4a", 0.458, 0.2424, 0.8764]], "relaxed_in": "r²SCAN", "starting_structure": "a guess, made by putting other elements into another crystal's structure, and relaxing or resizing it with learned potentials", "slab": {"atoms": 120, "thickness_A": 10.7, "surface_cell": {"a": 6.18, "b": 36.11, "gamma": 90.0}}}, "values": {"mean_surface_energy_J_per_m2": 1.1, "work_function_eV": [4.39, 4.15], "mean_tensile_surface_stress_averaged_over_directions_N_per_m": -0.2, "outer_atoms_move_out_from_slab_middle_A": [{"Hf": {"least": -0.49, "greatest": -0.19}, "S": {"least": 0.01, "greatest": 1.21}}, {"Hf": {"least": -0.49, "greatest": -0.38}, "S": {"least": 0.0, "greatest": 0.33}}]}, "ground_state": {"method": "r²SCAN", "program": "dft", "energy_above_hull_meV_per_atom": 3, "magnetic_order": "none"}, "notes_on_the_results": {"notes": ["Relaxing moves S atoms by up to 1.8 Å, so the values are of a face that has rearranged, and may no longer end as it was cut.", "Another cut of this face gives 1.19 J/m², as the mean of its two sides."]}, "run_times": {"this_property": ["The learned potential PET-OMat, first guess at the structure, which DFT may not use (20 atoms): 16 s on 4 vCPUs (AMD EPYC).", "The learned potential PET-OMat, screening and relaxations of candidate slabs, 6 runs: from 11 s (at most 112 atoms) to 3.9 min (at most 112 atoms, 15 faces) on 16 vCPUs (AMD EPYC), summing to 10 min.", "r²SCAN relaxation in a fixed cell, 5 runs (cell with vacuum): from 44 s (20 atoms, 36 k-points, 6 steps) to 11 min (120 atoms, 6 k-points, 12 steps) on 16 vCPUs (AMD EPYC), summing to 31 min.", "r²SCAN single point, 8 runs: from 44 s (20 atoms, 81 k-points, cell with vacuum) to 10 min (120 atoms, 18 k-points, cell with vacuum) on 16 vCPUs (AMD EPYC), summing to 44 min.", "Together these used 23 vCPU-hours.", "These runs were for 5 cuts of its faces together."]}}